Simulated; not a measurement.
{"formula": "Ta(NH3)3F5", "space_group": "P2_1/c", "property": "orbital make-up of the electronic states", "method": {"name": "r²SCAN+rVV10, with Löwdin's projections of the states", "program": "our DFT code", "known_error": "In our tests on 61 crystals, our DFT code and VASP agreed within 0.05 eV on a centre and 1 point on a share nine times in ten, but another choice of orbitals often changes a share by 10 to 60% of itself, and typically moves a centre by 0.1 eV, or by 0.3 for an early metal's d and 0.7 for a metal's p."}, "notes": ["Our DFT code projects the states on free atoms' orbitals, made orthogonal by Löwdin's method, and our own script averages over energy, so counts and shares are approximate.", "A shell's centre is the mean energy of the middle 80% of its filled states, over all its element's atoms, and its marks are the means around their 10% and 90% points. Its count includes its share of the bonds, so a formally empty shell has one too.", "What a shell has below the lowest energy that is counted, as in the 2s bands of N, O and F, is left out, so its count can be short.", "Energies are from the valence-band top, and states are counted down to −12 eV. A shell may have gaps between its marks, so its centre is a mean and needn't be a level. Weight in a distant band can pull a mark far out, and the centre too.", "The shares of the highest filled and the lowest empty state are means over any states that are degenerate with them. Those within 0.3 eV can differ, since a flatter band nearby can outweigh that state.", "The rest of the states lies in shells that aren't named, such as most elements' outer s, or in no orbital, as between the atoms. Most metals' empty p shells aren't projected on, so their neighbours' counts and shares take in part of that weight.", "These states are calculated without spin–orbit coupling, which would split Ta 5d.", "The remaining notes are on the crystal's structure and ground state.", "In a crystal of molecules, the gap in r²SCAN+rVV10 was typically 35 to 45% narrower than by G₀W₀ in our tests."], "values": {"filled_shells": {"Ta 5d": {"electrons_per_atom": 2.1, "centre_eV": -3.48, "lower_mark_eV": -5.4, "upper_mark_eV": -1.5}, "N 2p": {"electrons_per_atom": 4.3, "centre_eV": -3.75, "lower_mark_eV": -5.7, "upper_mark_eV": -0.4}, "H 1s": {"electrons_per_atom": 0.4, "centre_eV": -5.08, "lower_mark_eV": -5.9, "upper_mark_eV": -2.7}, "F 2p": {"electrons_per_atom": 5.6, "centre_eV": -2.31, "lower_mark_eV": -4.2, "upper_mark_eV": -0.9}}, "shares_within_0.3_eV_of_the_valence_band_top_percent": {"N 2p": 52, "F 2p": 39, "Ta 5d": 2, "H 1s": 2, "the rest": 5}, "shares_within_0.3_eV_of_the_conduction_band_bottom_percent": {"Ta 5d": 77, "F 2p": 18, "H 1s": 2, "N 2p": 1, "the rest": 3}, "shares_of_the_highest_filled_state_percent": {"N 2p": 51, "F 2p": 41, "Ta 5d": 2, "H 1s": 1, "the rest": 4}, "shares_of_the_lowest_empty_state_percent": {"Ta 5d": 75, "F 2p": 16, "H 1s": 4, "N 2p": 1, "the rest": 4}}, "structure": {"cell": {"a": 5.058, "b": 11.503, "c": 10.073, "beta": 94.99}, "sites": [["Ta", "4e", 0.0385, 0.137, 0.2275], ["N", "4e", 0.1681, 0.6515, 0.4826], ["N", "4e", 0.2128, 0.2021, 0.639], ["N", "4e", 0.2984, 0.0027, 0.3444], ["H", "4e", 0.0599, 0.609, 0.5483], ["H", "4e", 0.1629, 0.1294, 0.6889], ["H", "4e", 0.1799, 0.1906, 0.5388], ["H", "4e", 0.2044, 0.7328, 0.5201], ["H", "4e", 0.2369, 0.5152, 0.9359], ["H", "4e", 0.2987, 0.5735, 0.793], ["H", "4e", 0.3465, 0.6103, 0.4827], ["H", "4e", 0.4115, 0.2141, 0.6603], ["H", "4e", 0.4881, 0.0338, 0.3554], ["F", "4e", 0.1356, 0.0112, 0.8202], ["F", "4e", 0.1501, 0.5972, 0.108], ["F", "4e", 0.2404, 0.7547, 0.2636], ["F", "4e", 0.2547, 0.222, 0.3644], ["F", "4e", 0.3132, 0.0849, 0.1182]], "relaxed_in": "r²SCAN+rVV10", "starting_structure": "a calculated one from the Materials Project"}, "ground_state": {"method": "r²SCAN+rVV10", "program": "our DFT code", "energy_above_hull_meV_per_atom": 0, "magnetic_order": "none"}, "run_times": {"this_property": ["Our DFT code, r²SCAN+rVV10 single point with density of states (72 atoms, 45 k-points, 330-point k-mesh for the density of states): 4.3 min on 16 vCPUs (Intel Xeon)."]}}